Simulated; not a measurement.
{"material": "amorphous SiO₂/largely crystalline HfO₂ with an oxide layer of 75% Ge and 25% Sc", "family": "dipole layers between amorphous silica and largely crystalline hafnia", "design": {"dopant": "Ge", "codopant": "Sc", "share": 25}, "added_cations_1e14_per_cm2": {"Ge": 5.44, "Sc": 1.81}, "method": "Learned potentials made this structure. NEP89 quenched the two films, and PET-MAD relaxed them, and then, with every mass set to 25 u, melted the middle of the stack at 5000 K, held it at 3200 K for 4.5 ps, cooled it to 1400 K in 9 ps and then to 100 K, and relaxed it. r²SCAN at 500 eV (PAW, Γ point, dipole correction) then relaxed it for up to 12 steps, towards 0.12 eV/Å. Atoms tagged 0 stayed where the potentials put them, and those tagged 2 moved as one body. The undoped stacks' and crystalline oxides' values were calculated beforehand in the DFT code, with the same PAW files. A threshold shift is the vacuum step of a blank, which is the same stack with a layer of HfO₂, less this stack's.", "check_against_measurements": "This method missed its check: for six elements, differences between mean shifts were 0.32 V off, where 0.25 was allowed and predicting no change gives 0.44. That supports a large change's direction, and not its size. The other quantities are unchecked. No measured shift was compared for Ge. Measured with Sc alone, in other stacks: −0.05 V for a whole film of its oxide, with fixed charge taken out (Adachi et al., ECS Transactions 11(4), 157, 2007).", "limits": "There is no silicon channel, gate metal or fixed charge, and the layer was put at the interface by hand. The potentials have no explicit long-range electrostatics. PET-MAD's energies favour large dipoles more than r²SCAN's do, so it probably exaggerates differences between layers. The slab's free faces can set its gap. The melt's height is fixed by an assumed volume for each oxide, which the added thickness mostly repeats.", "note": "This is one small glass. Its step scatters from glass to glass by 0.6 to 1.2 V, depending on the layer, so only the mean of many is a prediction. A state's shares are as the DFT code divides it among the atoms, and another division would give other shares.", "zero_of_the_shifts": "The blank only adds HfO₂ to HfO₂, which should shift nothing, yet its vacuum step lies 0.26 ± 0.05 V from that of the stack with no layer, for an unknown cause. So the zero of these shifts is unsure by about that much, and those from the blank were mostly more negative than the measured ones. This layer's mean shift is negative from the blank and positive from the stack with no layer, so the calculation doesn't show which way it moves a threshold.", "threshold_shift_of_all_cells_V": {"mean": -0.176, "standard_error": 0.079, "cells": 125, "mean_from_the_stack_with_no_layer": 0.093}, "r2SCAN": {"vacuum_step_hafnia_less_silica_eV": -1.228, "slab_gap_eV": 4.253, "highest_filled_state_shares": {"O": 0.95, "Si": 0.0, "Hf": 0.02, "Ge": 0.01, "Sc": 0.01}, "lowest_empty_state_shares": {"O": 0.54, "Si": 0.03, "Hf": 0.27, "Ge": 0.14, "Sc": 0.02}, "threshold_shift_V": -0.061, "largest_force_left_eV_per_angstrom": 0.107, "dopants": {"Ge": {"effective_coordination_number": 4.26, "oxygen_bond_angstrom": 1.783, "share_of_its_oxygens_on_Si": 0.32, "share_of_its_oxygens_on_Hf": 0.6}, "Sc": {"effective_coordination_number": 4.22, "oxygen_bond_angstrom": 2.046, "share_of_its_oxygens_on_Si": 0.2, "share_of_its_oxygens_on_Hf": 0.6}}, "Si_O_Si_bridges": 43, "oxygens_on_one_Si": 10, "O_O_bonds": 0}, "structure_from_the_learned_potentials": {"cell_angstrom": [10.5, 10.5, 29.0], "elements": "O O O Si O Si Si Si Si O O O Si O O Si O O Si O Si O O Si O Si O Si O Si O O O O O Si O O Si O Si O O O O O O Si O O O O O O O Si O Si Si Si Si O Si O O O O O Si O O O O Hf O Hf Hf O O O O O O O O O Hf Hf O O O Hf O Hf O O O O Hf O Hf O O O Hf O Hf Hf O O O O Hf Hf Hf O Hf Hf O Hf O O O Hf Hf Hf O O O Hf O Hf O O O O O O O O Hf O O O O Ge O Ge O O O O Ge O Ge O O O Sc O O O O Ge Sc O Ge", "tags": "10100111100101111100001100001000111111010101001000010001111010110101010022122122122221112121112222212211211121221221111211112212122111212111122211111111111111111111111", "positions_angstrom": [[3.206, 5.699, 9.755], [8.64, 5.703, 7.639], [2.388, 9.915, 9.317], [5.654, 4.928, 6.83], [6.681, 10.021, 8.939], [5.946, 0.923, 9.224], [0.89, 3.982, 12.185], [2.327, 8.284, 12.27], [1.821, 4.908, 9.347], [6.353, 4.644, 8.276], [8.553, 8.902, 7.521], [0.903, 2.474, 12.804], [1.719, 0.686, 8.62], [7.253, 0.958, 12.703], [8.015, 6.167, 11.975], [10.103, 0.72, 10.531], [4.601, 0.543, 10.063], [0.178, 10.26, 11.703], [2.967, 1.622, 6.051], [2.766, 3.223, 5.74], [8.082, 9.222, 9.018], [2.188, 3.916, 8.109], [7.778, 8.053, 10.151], [1.757, 1.874, 14.071], [8.873, 7.211, 5.492], [7.969, 4.474, 8.486], [9.904, 9.843, 5.48], [2.728, 4.519, 6.694], [9.911, 4.573, 12.304], [0.227, 0.651, 6.021], [0.451, 7.987, 6.862], [4.494, 1.259, 5.558], [7.48, 3.548, 12.136], [9.211, 10.218, 9.624], [8.513, 4.553, 9.976], [3.063, 7.313, 9.614], [0.91, 1.409, 9.843], [5.968, 7.604, 12.29], [8.563, 2.838, 6.098], [3.035, 9.713, 11.859], [8.208, 5.837, 6.069], [6.752, 1.912, 10.203], [2.876, 1.287, 7.645], [6.597, 5.084, 16.381], [8.455, 3.114, 7.712], [5.592, 3.574, 5.964], [1.916, 4.906, 13.067], [9.53, 8.482, 6.308], [0.432, 0.506, 7.637], [6.58, 5.996, 6.021], [1.726, 0.815, 5.359], [1.957, 7.614, 10.821], [4.114, 5.325, 6.955], [0.811, 6.047, 8.648], [7.326, 1.817, 5.683], [7.495, 7.65, 11.713], [10.147, 8.291, 16.12], [3.638, 9.798, 10.35], [4.916, 6.839, 13.316], [1.43, 6.865, 7.396], [7.611, 2.019, 11.582], [1.761, 5.754, 6.245], [8.478, 4.693, 11.589], [1.275, 4.094, 10.609], [8.563, 4.352, 5.413], [3.423, 7.456, 13.107], [5.712, 1.647, 7.797], [4.285, 8.326, 9.979], [5.797, 2.002, 6.226], [9.171, 1.89, 11.107], [2.737, 7.598, 8.026], [9.898, 2.016, 5.717], [8.335, 3.146, 21.828], [9.809, 10.145, 23.212], [6.805, 2.956, 17.855], [9.811, 3.145, 23.212], [1.972, 8.395, 22.109], [6.827, 8.28, 20.11], [0.605, 4.893, 23.58], [3.085, 6.645, 21.824], [9.764, 8.552, 19.366], [5.806, 6.647, 21.631], [8.664, 1.396, 23.641], [3.412, 4.895, 23.639], [8.333, 6.648, 21.828], [9.19, 6.55, 17.943], [5.594, 2.889, 19.599], [0.795, 10.054, 15.956], [0.604, 8.396, 23.583], [5.327, 6.96, 14.835], [5.804, 10.146, 21.631], [5.707, 10.069, 19.49], [1.598, 6.709, 17.896], [0.185, 6.695, 19.47], [0.558, 3.144, 21.624], [5.853, 1.395, 23.587], [3.087, 3.146, 21.824], [8.664, 8.398, 23.641], [4.558, 3.144, 23.214], [1.822, 0.3, 14.336], [7.222, 1.397, 22.116], [3.411, 1.396, 23.638], [5.595, 9.805, 14.593], [1.765, 10.216, 17.823], [7.223, 4.896, 22.114], [9.743, 10.465, 17.396], [3.0, 8.549, 17.988], [0.503, 10.298, 19.429], [0.556, 10.144, 21.625], [7.02, 4.59, 19.978], [0.556, 6.646, 21.626], [8.665, 4.898, 23.64], [8.19, 1.328, 18.013], [7.22, 8.397, 22.118], [1.974, 4.894, 22.109], [1.63, 1.461, 20.027], [8.65, 8.529, 17.565], [3.048, 5.207, 18.375], [9.693, 4.795, 19.57], [4.556, 10.145, 23.215], [1.758, 4.971, 19.972], [3.723, 4.567, 15.537], [4.29, 3.626, 18.089], [7.969, 4.914, 18.273], [1.973, 1.396, 22.108], [9.809, 6.646, 23.212], [9.339, 3.254, 17.311], [5.853, 4.895, 23.585], [4.148, 6.793, 17.287], [4.556, 6.644, 23.215], [5.808, 3.145, 21.63], [5.233, 3.508, 16.392], [7.072, 1.446, 19.924], [4.747, 1.682, 16.015], [3.411, 8.395, 23.637], [4.42, 8.366, 19.551], [0.604, 1.396, 23.58], [4.578, 1.217, 19.555], [1.761, 8.471, 19.824], [6.511, 6.49, 18.347], [0.44, 3.136, 19.553], [3.084, 10.146, 21.825], [8.333, 10.146, 21.828], [5.852, 8.395, 23.59], [9.696, 1.52, 19.402], [3.412, 4.355, 13.813], [4.761, 9.755, 17.477], [5.551, 6.961, 19.795], [0.895, 2.212, 15.493], [8.381, 8.682, 12.696], [0.945, 8.209, 13.217], [3.216, 2.598, 13.832], [0.364, 3.602, 16.445], [2.216, 8.548, 16.02], [5.869, 6.772, 16.515], [7.384, 10.021, 18.354], [7.257, 0.702, 16.093], [0.424, 5.076, 15.591], [1.014, 6.94, 15.855], [7.118, 8.03, 16.391], [4.385, 5.587, 19.755], [4.712, 5.21, 12.991], [1.49, 3.666, 17.826], [10.071, 9.316, 12.997], [7.459, 10.253, 14.195], [9.642, 10.193, 14.431], [5.493, 0.117, 16.099]]}, "structure_after_r2SCAN": {"cell_angstrom": [10.5, 10.5, 29.0], "elements": "O O O Si O Si Si Si Si O O O Si O O Si O O Si O Si O O Si O Si O Si O Si O O O O O Si O O Si O Si O O O O O O Si O O O O O O O Si O Si Si Si Si O Si O O O O O Si O O O O Hf O Hf Hf O O O O O O O O O Hf Hf O O O Hf O Hf O O O O Hf O Hf O O O Hf O Hf Hf O O O O Hf Hf Hf O Hf Hf O Hf O O O Hf Hf Hf O O O Hf O Hf O O O O O O O O Hf O O O O Ge O Ge O O O O Ge O Ge O O O Sc O O O O Ge Sc O Ge", "tags": "10100111100101111100001100001000111111010101001000010001111010110101010022122122122221112121112222212211211121221221111211112212122111212111122211111111111111111111111", "positions_angstrom": [[3.211, 5.712, 9.746], [8.64, 5.703, 7.639], [2.395, 9.915, 9.31], [5.654, 4.928, 6.83], [6.681, 10.021, 8.939], [5.98, 0.944, 9.224], [0.884, 4.203, 12.126], [2.412, 8.365, 12.279], [1.83, 4.925, 9.322], [6.353, 4.644, 8.276], [8.553, 8.902, 7.521], [0.909, 2.718, 12.764], [1.719, 0.686, 8.62], [7.358, 0.794, 12.602], [7.781, 6.124, 11.965], [10.129, 0.728, 10.497], [4.618, 0.582, 10.033], [0.253, 10.205, 11.595], [2.967, 1.622, 6.051], [2.766, 3.223, 5.74], [8.082, 9.222, 9.018], [2.188, 3.916, 8.109], [7.887, 8.023, 10.111], [1.902, 2.17, 13.923], [8.873, 7.211, 5.492], [7.969, 4.474, 8.486], [9.904, 9.843, 5.48], [2.728, 4.519, 6.694], [9.902, 4.8, 12.26], [0.227, 0.651, 6.021], [0.451, 7.987, 6.862], [4.494, 1.259, 5.558], [7.56, 3.479, 12.208], [9.19, 10.262, 9.599], [8.464, 4.543, 9.993], [3.08, 7.327, 9.612], [0.935, 1.435, 9.827], [6.005, 7.892, 12.11], [8.563, 2.838, 6.098], [3.114, 9.767, 11.831], [8.208, 5.837, 6.069], [6.812, 1.916, 10.2], [2.876, 1.287, 7.645], [6.968, 5.548, 16.216], [8.455, 3.114, 7.712], [5.592, 3.574, 5.964], [1.984, 5.159, 12.877], [9.53, 8.482, 6.308], [0.432, 0.506, 7.637], [6.58, 5.996, 6.021], [1.726, 0.815, 5.359], [2.023, 7.632, 10.87], [4.114, 5.325, 6.955], [0.811, 6.047, 8.648], [7.326, 1.817, 5.683], [7.557, 7.677, 11.667], [10.479, 8.622, 16.02], [3.676, 9.826, 10.308], [5.054, 7.054, 13.162], [1.43, 6.865, 7.396], [7.679, 1.961, 11.588], [1.761, 5.754, 6.245], [8.43, 4.706, 11.603], [1.217, 4.14, 10.551], [8.563, 4.352, 5.413], [3.509, 7.6, 13.192], [5.712, 1.647, 7.797], [4.305, 8.348, 9.935], [5.797, 2.002, 6.226], [9.242, 1.904, 11.113], [2.737, 7.598, 8.026], [9.898, 2.016, 5.717], [8.73, 3.634, 21.58], [10.204, 10.633, 22.965], [7.098, 3.373, 17.567], [10.206, 3.634, 22.965], [2.366, 8.883, 21.862], [7.219, 8.777, 19.879], [1.0, 5.382, 23.332], [3.48, 7.133, 21.577], [10.128, 8.997, 19.155], [6.201, 7.135, 21.383], [9.059, 1.885, 23.393], [3.807, 5.384, 23.391], [8.728, 7.137, 21.581], [9.552, 6.984, 17.753], [5.951, 3.403, 19.342], [1.008, 10.407, 15.777], [0.999, 8.884, 23.335], [5.732, 7.17, 14.576], [6.2, 10.634, 21.384], [6.002, 10.556, 19.28], [1.972, 7.148, 17.655], [0.573, 7.136, 19.228], [0.953, 3.633, 21.377], [6.248, 1.883, 23.34], [3.482, 3.634, 21.576], [9.059, 8.886, 23.394], [4.954, 3.632, 22.967], [1.955, 0.597, 14.124], [7.617, 1.885, 21.869], [3.806, 1.884, 23.39], [5.609, 10.088, 14.555], [2.024, 10.653, 17.596], [7.618, 5.384, 21.867], [9.961, 10.848, 17.162], [3.315, 9.022, 17.753], [0.823, 10.761, 19.212], [0.95, 10.632, 21.378], [7.4, 5.105, 19.693], [0.951, 7.134, 21.378], [9.06, 5.386, 23.392], [8.469, 1.764, 17.758], [7.615, 8.885, 21.87], [2.369, 5.382, 21.862], [1.988, 1.915, 19.788], [8.92, 8.937, 17.418], [3.426, 5.686, 18.121], [10.092, 5.24, 19.34], [4.95, 10.633, 22.968], [2.169, 5.445, 19.728], [3.928, 4.954, 15.3], [4.63, 4.089, 17.824], [8.366, 5.366, 18.001], [2.368, 1.884, 21.861], [10.204, 7.134, 22.964], [9.623, 3.746, 17.047], [6.248, 5.383, 23.337], [4.53, 7.27, 17.018], [4.951, 7.132, 22.967], [6.203, 3.633, 21.383], [5.556, 4.01, 16.122], [7.453, 1.955, 19.668], [5.005, 2.226, 15.678], [3.806, 8.884, 23.389], [4.789, 8.816, 19.312], [0.999, 1.884, 23.332], [4.94, 1.747, 19.397], [2.136, 8.937, 19.59], [6.976, 7.144, 18.051], [0.817, 3.583, 19.32], [3.478, 10.634, 21.578], [8.728, 10.635, 21.581], [6.247, 8.884, 23.342], [10.067, 1.991, 19.078], [3.507, 4.647, 13.61], [4.966, 10.344, 17.336], [5.96, 7.452, 19.535], [1.162, 2.548, 15.389], [8.531, 8.584, 12.679], [1.062, 8.326, 13.275], [3.33, 2.899, 13.599], [0.685, 4.028, 16.237], [2.527, 8.984, 15.818], [6.248, 7.247, 16.268], [7.65, 10.465, 18.131], [7.438, 1.057, 15.869], [0.768, 5.485, 15.361], [1.373, 7.361, 15.546], [7.494, 8.525, 15.971], [4.836, 6.046, 19.455], [4.821, 5.457, 12.756], [1.83, 4.117, 17.592], [10.134, 9.376, 12.955], [7.533, 10.17, 14.222], [9.742, 10.356, 14.314], [5.655, 0.643, 15.899]]}, "run_times": ["melt and quench of 2 cells with the learned potential PET-MAD, 64 runs (167 atoms): 2,068 to 11,118 s each on 4 vCPUs (AMD EPYC, Intel Xeon).", "r²SCAN relaxation, 128 runs (167 atoms): 99 to 1,210 s each on 16 vCPUs (AMD EPYC, Intel Xeon).", "HSE06 single point, 4 runs (167 atoms): 429 to 736 s each on 16 vCPUs (AMD EPYC)."]}